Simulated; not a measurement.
{"formula": "BaPtAuSb2", "space_group": "P2_1/m", "property": "Mössbauer parameters", "of": {"nucleus": "197Au"}, "method": {"name": "r²SCAN+rVV10", "program": "dft", "known_error": "Those of linear gold(I) were 11 to 38% too small, and those of square-planar gold(III) up to 1.9 mm/s off, most of all where the measured one is near zero."}, "notes": ["Spin–orbit coupling is left out, which can move the gradients at and beside Pt, Au and Sb. In our tests it moved some heavy elements' by next to nothing, and Bi's in Bi₂Se₃ by over half."], "values": {"sites": {"Au": {"isomer_shift_mm_per_s": null, "quadrupole_splitting_mm_per_s": -0.75, "Vzz_1e21_V_per_m2": -7.11, "asymmetry": 0.04, "Vzz_axis": "along c"}}}, "structure": {"cell": {"a": 4.83, "b": 4.82, "c": 10.712, "beta": 90.67}, "sites": [["Ba", "2e", 0.2448, 0.25, 0.2477], ["Pt", "2e", 0.2518, 0.25, 0.614], ["Au", "2e", 0.7778, 0.25, 0.0001], ["Sb", "2e", 0.2728, 0.25, 0.8622], ["Sb", "2e", 0.7493, 0.25, 0.5001]], "relaxed_in": "r²SCAN+rVV10", "starting_structure": "a calculated one, made by putting other elements into a structure from the Materials Project or the Crystallography Open Database and relaxing it with the learned potential PET-OMat"}, "ground_state": {"method": "r²SCAN+rVV10", "program": "dft", "energy_above_hull_meV_per_atom": 4, "magnetic_order": "none"}, "notes_on_the_results": {"notes": ["The parameters are for atoms at rest. Velocities are for the γ ray of 77.3 keV. The splitting has the sign of eQVzz, for the ground level's tabulated quadrupole moment Q of +547 mb (Stone, IAEA, INDC(NDS)-0833, 2021).", "At Au the isomer shift comes out as +1.74 mm/s.", "By Löwdin's projections in the DFT code, Au's d orbitals hold 9.69 electrons, and dxy + dx²−y² − (dxz + dyz)/2 − dz² is +0.02, with z along the axis of Vzz. These counts move charge from anions to cations, so they compare only between sites with like neighbours, and to about 0.03 electron. A positive imbalance makes Vzz more positive, but uneven p orbitals, which aren't counted, often outweigh it.", "The isomer shift is against a source in Pt, from the density at the nucleus by a straight line that is fitted to the measured shifts of 12 sites. It misses those by nearly a fifth of their range, so the shift isn't given as a value."]}, "run_times": {"this_property": ["r²SCAN+rVV10 single point with electric field gradients (10 atoms, 1,584 k-points): 79 s on 16 vCPUs (Intel Xeon).", "r²SCAN+rVV10 single point with electric field gradients on a coarser k-mesh as a check (10 atoms, 770 k-points): 2.3 min on 4 vCPUs (Intel Xeon).", "r²SCAN+rVV10 single point (10 atoms, 360 k-points): 24 s on 16 vCPUs (AMD EPYC).", "Together these used 37 vCPU-minutes."]}}